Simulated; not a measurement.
{"step": "Al(CH3)2* + MoF6* → Al(CH3)2F* + MoF5*", "face": "Mo(321)", "about": "Part of a network of reactions for the thermal atomic layer deposition of Mo on itself. The slab was cut from the crystal at rev-vdW-DF2's lattice (a = 3.149 Å), and is 8.2 Å thick, with its lowest 45% of atoms held. It has narrow (110) terraces, between close-packed steps. In rev-vdW-DF2's tests of this slab with Cl, CO and an adatom, a finer k-mesh than the energies' moved an energy of adsorption by up to 0.02 eV (0.9%), a wider cell (where the site was the same) by 0.010 eV (0.5%), and more held layers by 0.007 eV (0.4%), where the percentages are of those energies' mean size.", "method": "Plane-wave PAW DFT in our DFT code. rev-vdW-DF2 made the structures and vibrations, from starts that learned potentials proposed, and r²SCAN+rVV10, optB88-vdW and RPBE are single points on those structures. optB88-vdW is close kin to rev-vdW-DF2, so their agreement shows little, and RPBE has no dispersion, so it binds large fragments too weakly. A star marks what is adsorbed. Each fragment is alone in its cell on a clean face, where a film that grows is crowded and rough. Energies are electronic, with no zero-point energy unless they say so. The slab is Mo66, with its lowest 30 atoms held, in a cell of 1.11 nm² by 25 Å, with a dipole correction. Its k-mesh is 2×2 shifted for structures and 3×3 for energies, which are extrapolated from a Gaussian smearing of 0.2 eV. Each energy had a search for lower electronic states. rev-vdW-DF2's also tested for a magnet, and the other methods have spin only where it found one. Reactants and products are each at their lowest found, and apart, from runs that aren't among those timed here. For a metal complex that any cycle doses, a whole silane, H2, O2, O3 and N2O, that is only among the forms in which it lands from the gas.", "search": "The learned potential PET-MAD began 36 scans and 80 guesses with the bonds half made, and refined the lowest.", "known_errors": ["Against 9 binding energies of H, O and small molecules on Ru, Rh and Ir, derived from measurements, the mean absolute error was 0.33 eV (29% of the mean size) in rev-vdW-DF2, 0.49 (43%) in r²SCAN+rVV10, 0.33 (29%) in optB88-vdW and 0.29 (25%) in RPBE. In rev-vdW-DF2, all of them were too strong. RPBE's error is mostly that of NH₃ and two alkanes, which it binds too weakly or not at all. In rev-vdW-DF2, 7 differences between them of over 0.2 eV (0.61 on average) were 25% off, and 100% had the right sign. So rev-vdW-DF2 missed our pass mark (0.2 eV and 25%, with differences under 50% off and 85% right in sign). Trends between faces are barely tested. No measured case had a halogen, a precursor or a large ligand, or was on Mo or a compound.", "In all 26 whole reactions that were checked against tabulated enthalpies (of metal halides, carbonyls and RuO₄), all four methods put the way from the gaseous precursor to the film too far uphill, by a mean 1.6 to 1.9 eV a molecule (47% to 57% of the mean size). Their spread doesn't show this error, and how it's shared among the steps is unknown.", "A random 162 steps were searched again on PET-MAD alone, about three times as hard and from another seed. In rev-vdW-DF2 its top was over 0.1 eV lower (about 14% of a typical barrier) in 24, and that much higher in 11. Only 10 of the lower ones were converged saddles that lead to the products, and those were at most 0.5 eV lower.", "As a test of the program alone, VASP made r²SCAN+rVV10 single points on the same structures for 1099 steps of smaller fragments without spin. Its barriers differed from our DFT code's by a mean 0.004 eV (0.6% of their mean size), and by at most 0.03."], "outcome": "Its barrier is unknown, which doesn't show that the step is slow. The search with the potential found no path from these reactants to these products.", "notes": ["MoF6* has no energy, as it relaxed to MoF4* + 2 F*."], "run_times": ["a search for a fragment's poses with the learned potential PET-MAD (108 atoms): 556 s on 16 vCPUs (Intel Xeon).", "a search for a step's saddles with the learned potential PET-MAD (115 atoms): 5,580 s on 16 vCPUs (Intel Xeon)."]}